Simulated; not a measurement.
{"formula": "Y3Al5O12", "space_group": "Ia-3d", "property": "point defect", "of": {"defect": "Cl on O's site"}, "method": {"name": "HSE06 supercell at one k-point, with the atoms relaxed from where r²SCAN left them after a search in PBEsol, and corrected for its size, with r²SCAN's changes of energy in a larger supercell of 160 atoms", "program": "VASP 6.6.1, with our DFT code for the band gap and the permittivities, and pydefect 0.10.1 for the correction", "known_error": "Twenty donors' levels were 0.13 eV from measured ones on average, but the eight deeper than 0.1 eV were 0.3 off and the worst 1.2; those tests had no larger supercell and no relaxation in the hybrid."}, "notes": ["Charges from +1 to −1 were calculated, in a supercell of 80 atoms whose images lie 10.4 Å apart. There, at one mean-value k-point, away from Γ, VASP relaxed eleven defect structures with PBEsol, and then, with r²SCAN, the best at each charge that the defect held. A relaxation stops, often at its first step in the second functional, once it is predicted to gain under 4 meV more in the first or 8 meV in the second, and that gain is counted. One that runs out of steps may have up to 50 meV left. The size correction (after Kumagai and Oba) uses a static permittivity of 11.1.", "Only the nearest neighbours are listed, so longer bonds may be left out.", "The remaining notes are on the crystal's structure and ground state.", "The gap in r²SCAN is typically 20 to 30% too narrow, by our tests."], "caution": "Some of these results are doubtful; see the notes after them.", "structure": {"cell": {"a": 12.01}, "sites": [["Y", "24c", 0.125, 0, 0.25], ["Al", "16a", 0, 0, 0], ["Al", "24d", 0.375, 0, 0.25], ["O", "96h", 0.0307, 0.0504, 0.6489]], "relaxed_in": "r²SCAN", "starting_structure": "a measured one from the Crystallography Open Database"}, "values": {"host_band_gap_eV": 6.31, "stable_charges": null, "transition_levels": [{"charges": "+1/0", "above_valence_band_eV": null, "below_conduction_band_eV": null}, {"charges": "0/-1", "above_valence_band_eV": null, "below_conduction_band_eV": null}]}, "ground_state": {"method": "r²SCAN", "program": "our DFT code", "energy_above_hull_meV_per_atom": 0, "magnetic_order": "none"}, "notes_on_the_results": {"notes": ["VASP then relaxed the perfect cell and four of the defect's structures in HSE06, on the same lattice. The perfect cell's atoms moved by up to 0.01 Å, which gained 0.02 eV, and the defect's structures were given the same moves beforehand. The valence-band top is the perfect cell's highest level, moved by r²SCAN's step from its k-point to the true top. The gap of 6.31 eV is HSE06's by our DFT code on r²SCAN's structure, plus the 0.05 eV by which relaxing widened it at the cell's k-point.", "With r²SCAN, VASP also relaxed the states that are stable or nearly so in a larger supercell, of 160 atoms whose images lie 12.0 Å apart, and corrected them likewise. That changed their energies by −0.04 eV at +1, −0.02 eV at 0 and +0.06 eV at −1. HSE06 wasn't run in that cell, and its energies at those charges are given the same changes.", "As the Fermi level rises through the gap, the defect's charge seems to go from +1 to 0, then −1. (+1/0) isn't settled: at a charge of 0, the study in r²SCAN, with self-interaction taken out, traps its electron, and the hybrid binds it less than that study does, and by under 0.6 eV if at all, starting from a structure from that study. Whatever that state's energy, the charges +1 and −1 cross 6.02 eV above the valence-band top and 0.29 eV below the conduction-band bottom, so the donor level is at least that deep. (0/−1) isn't settled: at a charge of 0, the study in r²SCAN, with self-interaction taken out, traps its electron, and the hybrid binds it less than that study does, and by under 0.6 eV if at all, starting from a structure from that study. The charge of −1 may not be stable at all, since the state at a charge of 0 may lie lower.", "Counting from the valence-band top, the study from r²SCAN's energies, in HSE06's gap of 6.26 eV on r²SCAN's structure, has (+1/0) at 5.53 eV. That study's energy at a charge of 0 isn't plain r²SCAN's, whose self-interaction tends to spread a carrier. The trapped electron's energy is taken from its orbital, as calculated in the same structure without that carrier. Not all of that study's levels are settled.", "At a charge of +1, it has 2 Al at 2.17 to 2.31 Å and 2 Y at 2.63 Å, where O had 2 Al at 1.77 to 1.93 Å and 2 Y at 2.30 to 2.44 Å, and lies 0.3 Å off the site. At a charge of −1, it has 2 Al at 2.32 to 2.41 Å, 2 Y at 2.61 to 2.69 Å and 5 O at 2.75 to 2.82 Å, where O had 2 Al at 1.77 to 1.93 Å, 2 Y at 2.30 to 2.44 Å and 4 O at 2.65 to 2.94 Å, and lies 0.3 Å off the site, and one Al atom has moved 0.9 Å away from the defect's site.", "The defect's own relaxation in HSE06 gained 0.01 eV at +1 and 0.02 eV at −1. With self-interaction taken out, the study in r²SCAN traps an electron 0.73 eV from the conduction-band bottom, at a charge of 0. Methods can differ by half an eV or more on such a carrier, even on one structure.", "At a charge of −1 the extra electrons spread widely from each of the search's usual starting structures that settled in PBEsol, whose conduction band lies too low. So four distorted starting structures were relaxed again at a k-point where that band lies 0.50 eV higher. The lowest structure that kept those electrons localised was relaxed in r²SCAN at the usual k-point, and kept them there too.", "These further numbers aren't settled. A state at a charge of 0 isn't counted, since a carrier is bound less than in r²SCAN with its self-interaction taken out. If it is counted, then by HSE06's own states, at +1, 0 and −1, (+1/0) lies 0.34 eV below the conduction-band bottom, and (0/−1) lies 0.23 eV below the conduction-band bottom.", "No starting structure put a second electron into the first one's distortion, so a state with two may lie lower than any here, which would deepen its level or add one.", "HSE06 often makes so wide a gap too narrow, by a few tenths of an eV or, in the widest, by over 2 eV, so levels may lie further from one edge or both than is given, and one just inside the true gap may be missed."]}, "run_times": {"this_property": ["Our DFT code, r²SCAN single point (80 atoms, 3×3×3 k-mesh): 9 s on 16 vCPUs (AMD EPYC).", "Our DFT code, HSE06 single point with band energies (80 atoms, 2×2×2 k-mesh, bands at 1 k-point): 2.5 min on 32 vCPUs (AMD EPYC).", "Our DFT code, r²SCAN single point with band energies (80 atoms, 3×3×3 k-mesh, bands at 4 k-points): 14 s on 16 vCPUs (AMD EPYC).", "Our DFT code, r²SCAN DFPT Γ-point phonons, permittivity and Born charges with their ground state (80 atoms, 3×3×3 k-mesh, further k-points of its own for the field's response): 4.8 min on 16 vCPUs (AMD EPYC).", "pydefect, finite-size charge corrections, 20 runs: 1 to 3 s each on 4 vCPUs, summing to 42 s.", "Its runs, timed or not, include those on the perfect crystal, and the semilocal search for the defect's structures."]}}